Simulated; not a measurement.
{"formula": "CeAg2Se3", "space_group": "P2_1/m", "property": "electric field gradients and quadrupole couplings", "method": {"name": "r²SCAN+rVV10", "program": "dft", "known_error": "In our tests on 74 crystals, 83 quadrupole couplings of various elements lay typically 10% from the measured ones, and within 25% four times in five, though small ones can be far off."}, "notes": ["The gradients are for atoms at rest. Vzz is the tensor's principal value of largest size. A site's number counts its element's sites in the structure's order.", "Spin–orbit coupling is left out, which can move the gradients at and beside Ce. In our tests it moved some heavy elements' by next to nothing, and Bi's in Bi₂Se₃ by over half.", "The remaining notes are on the crystal's structure and ground state.", "r²SCAN leaves the 4f electron of trivalent Ce at the Fermi level, which can make an insulator a metal. A partly filled 4f shell has several states in r²SCAN, and a calculation can end in one that is up to 0.1 eV per atom above the lowest.", "r²SCAN+rVV10 puts Cu's and Ag's filled d levels too high, so such a compound's gap is typically 0.6 to 1.1 eV too narrow, and can close."], "caution": "Some of these results are doubtful; see the notes after them.", "values": {"sites": {"Ag1": {"Vzz_1e21_V_per_m2": -3.39, "asymmetry": 0.52, "Vzz_axis": "towards a neighbouring Se"}, "Ag2": {"Vzz_1e21_V_per_m2": -1.2, "asymmetry": 0.56, "Vzz_axis": "along b"}, "Ce": {"Vzz_1e21_V_per_m2": null}, "Se1": {"Vzz_1e21_V_per_m2": -14.9, "asymmetry": 0.18}, "Se2": {"Vzz_1e21_V_per_m2": 18.1, "asymmetry": 0.19}, "Se3": {"Vzz_1e21_V_per_m2": -4.58, "asymmetry": 0.96}}}, "structure": {"cell": {"a": 6.756, "b": 4.262, "c": 11.491, "beta": 119.76}, "sites": [["Ag", "2e", 0.0689, 0.25, 0.4352], ["Ag", "2e", 0.4901, 0.25, 0.1541], ["Ce", "2e", 0.9266, 0.25, 0.8117], ["Se", "2e", 0.2067, 0.25, 0.6957], ["Se", "2e", 0.3559, 0.25, 0.3425], ["Se", "2e", 0.7722, 0.25, 0.0109]], "relaxed_in": "r²SCAN+rVV10", "starting_structure": "a calculated one from the Alexandria database"}, "ground_state": {"method": "r²SCAN+rVV10", "program": "dft", "energy_above_hull_meV_per_atom": 69, "magnetic_order": "none"}, "notes_on_the_results": {"notes": ["In 10²¹ V/m², Vzz comes out as +6.36 (asymmetry 0.44) at Ce. That isn't given as a value, since the f shell may be partly filled, and this calculation can't be relied on for which of its orbitals are filled.", "By Löwdin's projections, Ag1's d orbitals hold 9.85 electrons, and dxy + dx²−y² − (dxz + dyz)/2 − dz² is +0.03, with z along the axis of Vzz; Ag2's d orbitals hold 9.87 electrons, and dxy + dx²−y² − (dxz + dyz)/2 − dz² is +0.01, with z along the axis of Vzz. These counts move charge from anions to cations, so they compare only between sites with like neighbours, and to about 0.03 electron. A positive imbalance makes Vzz more positive, but uneven p orbitals, which aren't counted, often outweigh it.", "Where the asymmetry is near 1, Vzz's sign and axis say little.", "The remaining notes are on the crystal's structure and ground state.", "The crystal's relaxation moved far from the starting structure.", "Its Ce comes out tetravalent, with no moment, which is doubtful in a compound without N, O, F or Cl: in our tests Ce was trivalent in all 30 such compounds that had a gap and a measured structure, though most of their formulas ask for that. So the real crystal, if it exists, may have moments on Ce, and then a narrower gap or none, whatever the method's usual error."]}, "run_times": {"this_property": ["r²SCAN+rVV10 single point with electric field gradients (12 atoms, 144 k-points): 18 s on 16 vCPUs (Intel Xeon).", "r²SCAN+rVV10 single point (12 atoms, 144 k-points): 26 s on 16 vCPUs (Intel Xeon).", "Together these used 12 vCPU-minutes."]}}